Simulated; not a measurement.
{"pair": "F–Ni", "atomic_numbers": [9, 28], "series": ["Short-range repulsion between F and another atom", "Short-range repulsion between Ni and another atom"], "about": "The energy of two neutral atoms as they're pushed together, over that of the separate atoms in the same method. It sets how an ion scatters and slows in plasma etching, sputtering and implantation. Each value is that of the lowest electronic state found with the nuclei at rest. A real collision can be too fast to stay in that state, and can eject electrons, and in a solid the neighbours change the last few eV.", "method": "All-electron calculations in PySCF, spin-unrestricted, with scalar relativity (spin-free X2C), Gaussian nuclei, density fitting and no spin–orbit coupling. The basis is Dyall's uncontracted all-electron triple-zeta one, to which we added even-tempered diffuse functions, and d and f functions in its gaps. It has no counterpoise correction. Of the functionals, r²SCAN is the main one, and only ωB97M-V has a term for dispersion.", "search": "At each distance r²SCAN searched the spins and the numbers of filled σ, π, δ and φ orbitals, in the like double-zeta basis, with real orbitals and the symmetry C2v. It moved one electron at a time, tried the neighbouring distances' configurations and orbitals, and tried opposite spins on the two atoms. The other methods ranked up to twelve of its configurations within 2 eV of its lowest, in that basis. Its own lowest few and each of theirs were then run in the triple-zeta basis, where each method gives its lowest. They all start from r²SCAN's orbitals, so they can miss a state that it puts higher or lacks, as where Hartree–Fock would part the two spins further, or slide into another of the same symmetry. No solution's stability was tested, so one may be a saddle point, and too high. For each free atom, up to eight within 2 eV were run in every method. A d-block atom was also run from every high-spin filling of its s and d orbitals, and of their hybrids. Under about 100 eV, Hartree–Fock then made a like search of its own for the pair, and gives the lower of its two results. MP2 and CCSD(T) weren't run on that search's states.", "correlated_methods": "CCSD(T) is unrestricted MP2 in the triple-zeta basis, plus the difference between CCSD(T) and MP2 in the double-zeta one, without its highest empty orbitals. For the pair it's the lowest over the configurations that are lowest in r²SCAN, ωB97M-V or MP2. A run with an amplitude over 0.6 has broken down, and isn't counted, for the pair or for an atom. CCSD(T) also needs the same Hartree–Fock determinant in both bases. So under 100 eV it isn't given where a jump in the difference between their MP2 correlation energies suggests otherwise, as at about 0.2% of points. MP2 and CCSD(T) correlate the outer 35 of the 37 electrons, and are given only at distances where a gap still lies between those and the rest. In MP2 tests of four heavy pairs that freeze shallow shells, that raised the repulsion by up to 4% at 20 to 110 eV, and by up to 16% at a few eV.", "formulas": "ZBL, Kr–C and Molière aren't calculations of this pair. They're the general screened Coulomb formulas that simulators of sputtering and implantation use, with the last two on Firsov's screening length, as in SDTrimSP's manual (Mutzke et al., report IPP 2019-02).", "numerical_checks": "A sample of 89 pairs was searched again, about twice as widely. Atoms with open d shells are the hardest to search, and there is one such atom in 39 of those pairs, and two in 14. Of the sample's 1845 distances, the second search was over 0.05 eV lower at 5 (at worst by 0.08 eV, for Mg–La at 2.2 Å, or 4% of its energy of 2.11 eV), and the first at 4 (at worst by 0.12 eV, for Br–Zr at 2 Å, or 7.1% of its energy of -1.67 eV). At 24 test geometries of 12 pairs, a much finer grid, exact integrals on the same density, and dropping fewer nearly dependent functions each moved r²SCAN's repulsion by at most 0.004 eV, and at most 0.7%.", "lab_check": "This sort of pair hasn't been checked against measurements, which we have only for pairs of noble gases. Pairs of noble gases missed our check against 26 curves of 14 pairs, which were fitted to the scattering of fast beams between 1954 and 1974, and mostly come from one review (Leonas, Sov. Phys. Usp. 15, 266 (1973)). At the middles of those curves, from 0.4 to 78 eV, r²SCAN's closest approach is off by a mean 5.4% (the mark was 5%, the signed mean is +3.7% and the worst 13%), CCSD(T)'s by 5.4% and the ZBL formula's by 9.7%. In its changes between pairs, of a mean 0.61 Å, r²SCAN is off by 21% (the mark was a third), with the right sign in 219 of the 222 over 0.1 Å.", "doubts": ["Some of these results are doubtful; see the notes after them."], "free_atoms_in_r²SCAN": {"F": {"spin": 1, "highest_filled_level_eV": -10.77}, "Ni": {"spin": 2, "highest_filled_level_eV": -5.02}}, "energies_eV": [{"distance_Å": 0.125, "r²SCAN": 12017.7, "LDA": 12007.5, "PBE0": 12016.7, "ωB97M-V": 12020.1, "Hartree–Fock": 12022.0, "MP2": 12020.1, "CCSD(T)": 12019.0, "ZBL": 11951.4, "Kr–C": 12144.5, "Molière": 11625.2}, {"distance_Å": 0.15, "r²SCAN": 8657.5, "LDA": 8648.3, "PBE0": 8656.5, "ωB97M-V": 8659.5, "Hartree–Fock": 8660.2, "MP2": 8659.0, "CCSD(T)": 8657.9, "ZBL": 8676.8, "Kr–C": 8835.5, "Molière": 8470.9}, {"distance_Å": 0.2, "r²SCAN": 4903.0, "LDA": 4895.4, "PBE0": 4902.0, "ωB97M-V": 4904.4, "Hartree–Fock": 4903.1, "MP2": 4903.0, "CCSD(T)": 4901.8, "ZBL": 5024.9, "Kr–C": 5166.1, "Molière": 4981.7}, {"distance_Å": 0.25, "r²SCAN": 3055.5, "LDA": 3048.4, "PBE0": 3054.4, "ωB97M-V": 3056.7, "Hartree–Fock": 3055.1, "MP2": 3055.4, "CCSD(T)": 3054.2, "ZBL": 3158.3, "Kr–C": 3292.5, "Molière": 3216.1}, {"distance_Å": 0.3, "r²SCAN": 2050.8, "LDA": 2044.1, "PBE0": 2049.8, "ωB97M-V": 2052.1, "Hartree–Fock": 2051.1, "MP2": 2051.3, "CCSD(T)": 2050.1, "ZBL": 2096.9, "Kr–C": 2218.8, "Molière": 2212.9}, {"distance_Å": 0.35, "r²SCAN": 1417.6, "LDA": 1411.3, "PBE0": 1417.0, "ωB97M-V": 1418.8, "Hartree–Fock": 1421.0, "MP2": 1419.1, "CCSD(T)": 1418.3, "ZBL": 1449.5, "Kr–C": 1555.0, "Molière": 1593.7}, {"distance_Å": 0.4, "r²SCAN": 967.2, "LDA": 962.3, "PBE0": 966.5, "ωB97M-V": 968.0, "Hartree–Fock": 968.5, "MP2": 967.8, "CCSD(T)": 967.0, "ZBL": 1034.1, "Kr–C": 1122.3, "Molière": 1186.9}, {"distance_Å": 0.45, "r²SCAN": 670.6, "LDA": 666.5, "PBE0": 670.1, "ωB97M-V": 671.3, "Hartree–Fock": 671.7, "MP2": 671.0, "CCSD(T)": 670.3, "ZBL": 756.8, "Kr–C": 829.0, "Molière": 906.3}, {"distance_Å": 0.5, "r²SCAN": 474.8, "LDA": 471.2, "PBE0": 474.4, "ωB97M-V": 475.4, "Hartree–Fock": 476.3, "MP2": 475.1, "CCSD(T)": 474.7, "ZBL": 565.6, "Kr–C": 624.0, "Molière": 705.3}, {"distance_Å": 0.6, "r²SCAN": 253.6, "LDA": 250.1, "PBE0": 253.5, "ωB97M-V": 254.2, "Hartree–Fock": 256.7, "MP2": 253.7, "CCSD(T)": 254.0, "ZBL": 332.1, "Kr–C": 370.1, "Molière": 444.8}, {"distance_Å": 0.7, "r²SCAN": 144.8, "LDA": 141.5, "PBE0": 144.8, "ωB97M-V": 145.4, "Hartree–Fock": 149.4, "MP2": 144.7, "CCSD(T)": 145.3, "ZBL": 205.3, "Kr–C": 230.4, "Molière": 291.1}, {"distance_Å": 0.8, "r²SCAN": 85.76, "LDA": 82.72, "PBE0": 85.86, "ωB97M-V": 86.32, "Hartree–Fock": 90.92, "MP2": 85.69, "CCSD(T)": 86.38, "ZBL": 131.9, "Kr–C": 148.9, "Molière": 195.3}, {"distance_Å": 0.9, "r²SCAN": 50.29, "LDA": 47.62, "PBE0": 50.49, "ωB97M-V": 50.89, "Hartree–Fock": 55.66, "MP2": 49.97, "CCSD(T)": 51.02, "ZBL": 87.27, "Kr–C": 99.09, "Molière": 133.3}, {"distance_Å": 1.0, "r²SCAN": 27.82, "LDA": 25.42, "PBE0": 28.14, "ωB97M-V": 28.46, "Hartree–Fock": 33.36, "MP2": 28.0, "CCSD(T)": 28.56, "ZBL": 59.12, "Kr–C": 67.52, "Molière": 92.22}, {"distance_Å": 1.1, "r²SCAN": 13.86, "LDA": 11.71, "PBE0": 14.24, "ωB97M-V": 14.49, "Hartree–Fock": 19.25, "MP2": 14.64, "CCSD(T)": 14.53, "ZBL": 40.84, "Kr–C": 46.88, "Molière": 64.47}, {"distance_Å": 1.2, "r²SCAN": 5.455, "LDA": 3.513, "PBE0": 5.835, "ωB97M-V": 6.011, "Hartree–Fock": 10.19, "MP2": 5.77, "CCSD(T)": 6.004, "ZBL": 28.69, "Kr–C": 33.04, "Molière": 45.46}, {"distance_Å": 1.3, "r²SCAN": 0.558, "LDA": -1.197, "PBE0": 0.915, "ωB97M-V": 1.024, "Hartree–Fock": 4.52, "CCSD(T)": 0.975, "ZBL": 20.46, "Kr–C": 23.57, "Molière": 32.28}, {"distance_Å": 1.4, "r²SCAN": -2.179, "LDA": -3.765, "PBE0": -1.864, "ωB97M-V": -1.807, "Hartree–Fock": 1.024, "MP2": -2.427, "CCSD(T)": -1.873, "ZBL": 14.78, "Kr–C": 16.97, "Molière": 23.06}, {"distance_Å": 1.5, "r²SCAN": -3.613, "LDA": -5.046, "PBE0": -3.342, "ωB97M-V": -3.328, "Hartree–Fock": -1.008, "MP2": -3.87, "CCSD(T)": -3.363, "ZBL": 10.82, "Kr–C": 12.32, "Molière": 16.55}], "closest_approach": {"about": "The turning point of a head-on collision with that energy in the centre-of-mass frame, by interpolating each method's energies.", "values": [{"energy_eV": 1, "distance_Å": {"r²SCAN": 1.288, "LDA": 1.246, "PBE0": 1.298, "ωB97M-V": 1.301, "Hartree–Fock": 1.401, "MP2": 1.288, "CCSD(T)": 1.299, "ZBL": 2.398, "Kr–C": 2.342, "Molière": 2.392}, "formulas'_errors_in_%_of_r²SCAN's_distance": {"ZBL": 86.2, "Kr–C": 81.8, "Molière": 85.7}, "of_the_methods_but_Hartree–Fock": {"spread_in_%_of_r²SCAN's_distance": 4.2, "against_ZBL": "all stop the atoms closer together"}}, {"energy_eV": 3, "distance_Å": {"r²SCAN": 1.243, "LDA": 1.209, "PBE0": 1.251, "ωB97M-V": 1.254, "Hartree–Fock": 1.338, "MP2": 1.246, "CCSD(T)": 1.253, "ZBL": 1.953, "Kr–C": 1.964, "Molière": 2.035}, "formulas'_errors_in_%_of_r²SCAN's_distance": {"ZBL": 57.1, "Kr–C": 57.9, "Molière": 63.7}, "of_the_methods_but_Hartree–Fock": {"spread_in_%_of_r²SCAN's_distance": 3.6, "against_ZBL": "all stop the atoms closer together"}}, {"energy_eV": 10, "distance_Å": {"r²SCAN": 1.14, "LDA": 1.117, "PBE0": 1.144, "ωB97M-V": 1.146, "Hartree–Fock": 1.203, "MP2": 1.146, "CCSD(T)": 1.147, "ZBL": 1.526, "Kr–C": 1.566, "Molière": 1.655}, "formulas'_errors_in_%_of_r²SCAN's_distance": {"ZBL": 33.9, "Kr–C": 37.5, "Molière": 45.2}, "of_the_methods_but_Hartree–Fock": {"spread_in_%_of_r²SCAN's_distance": 2.6, "against_ZBL": "all stop the atoms closer together"}}, {"energy_eV": 30, "distance_Å": {"r²SCAN": 0.988, "LDA": 0.975, "PBE0": 0.99, "ωB97M-V": 0.991, "Hartree–Fock": 1.02, "MP2": 0.989, "CCSD(T)": 0.992, "ZBL": 1.187, "Kr–C": 1.228, "Molière": 1.322}, "formulas'_errors_in_%_of_r²SCAN's_distance": {"ZBL": 20.2, "Kr–C": 24.3, "Molière": 33.8}, "of_the_methods_but_Hartree–Fock": {"spread_in_%_of_r²SCAN's_distance": 1.7, "against_ZBL": "all stop the atoms closer together"}}, {"energy_eV": 100, "distance_Å": {"r²SCAN": 0.771, "LDA": 0.765, "PBE0": 0.771, "ωB97M-V": 0.772, "Hartree–Fock": 0.781, "MP2": 0.77, "CCSD(T)": 0.772, "ZBL": 0.866, "Kr–C": 0.898, "Molière": 0.978}, "formulas'_errors_in_%_of_r²SCAN's_distance": {"ZBL": 12.4, "Kr–C": 16.5, "Molière": 26.9}, "of_the_methods_but_Hartree–Fock": {"spread_in_%_of_r²SCAN's_distance": 0.9, "against_ZBL": "all stop the atoms closer together"}}, {"energy_eV": 300, "distance_Å": {"r²SCAN": 0.572, "LDA": 0.57, "PBE0": 0.572, "ωB97M-V": 0.572, "Hartree–Fock": 0.573, "MP2": 0.572, "CCSD(T)": 0.572, "ZBL": 0.62, "Kr–C": 0.643, "Molière": 0.693}, "formulas'_errors_in_%_of_r²SCAN's_distance": {"ZBL": 8.5, "Kr–C": 12.5, "Molière": 21.1}, "of_the_methods_but_Hartree–Fock": {"spread_in_%_of_r²SCAN's_distance": 0.4, "against_ZBL": "all stop the atoms closer together"}}, {"energy_eV": 1000, "distance_Å": {"r²SCAN": 0.3956, "LDA": 0.3949, "PBE0": 0.3955, "ωB97M-V": 0.3957, "Hartree–Fock": 0.3957, "MP2": 0.3956, "CCSD(T)": 0.3955, "ZBL": 0.4052, "Kr–C": 0.4186, "Molière": 0.4313}, "formulas'_errors_in_%_of_r²SCAN's_distance": {"ZBL": 2.4, "Kr–C": 5.8, "Molière": 9.0}, "of_the_methods_but_Hartree–Fock": {"spread_in_%_of_r²SCAN's_distance": 0.2, "against_ZBL": "all stop the atoms closer together"}}, {"energy_eV": 3000, "distance_Å": {"r²SCAN": 0.2521, "LDA": 0.2519, "PBE0": 0.2521, "ωB97M-V": 0.2522, "Hartree–Fock": 0.2521, "MP2": 0.2521, "CCSD(T)": 0.2521, "ZBL": 0.256, "Kr–C": 0.2613, "Molière": 0.2588}, "formulas'_errors_in_%_of_r²SCAN's_distance": {"ZBL": 1.5, "Kr–C": 3.6, "Molière": 2.6}, "of_the_methods_but_Hartree–Fock": {"spread_in_%_of_r²SCAN's_distance": 0.1, "against_ZBL": "all stop the atoms closer together"}}]}, "momentum_transfer_cross_section": {"about": "The classical scattering integral of 1 − cos θ over the impact area, at that energy in the centre-of-mass frame, by our own quadrature. A calculated curve counts only where it's positive, so the pair's attraction is left out. The nuclear stopping is the energy that the moving atom loses to one at rest, integrated over the impact area, and so is that area times half its loss in a head-on collision. It's for the elements' mean masses, and leaves out electronic stopping.", "values": [{"energy_eV": 100, "area_Å²": {"r²SCAN": 2.24, "LDA": 2.2, "PBE0": 2.25, "ωB97M-V": 2.25, "Hartree–Fock": 2.32, "MP2": 2.24, "CCSD(T)": 2.25, "ZBL": 2.89, "Kr–C": 3.11, "Molière": 3.67}, "formulas'_errors_in_%_of_r²SCAN's_area": {"ZBL": 28.7, "Kr–C": 38.4, "Molière": 63.4}, "nuclear_stopping": {"F on Ni": {"energy_in_the_laboratory_eV": 132, "eV_Å²": {"r²SCAN": 110.0, "ZBL": 141.0}}, "Ni on F": {"energy_in_the_laboratory_eV": 409, "eV_Å²": {"r²SCAN": 339.0, "ZBL": 436.0}}}}, {"energy_eV": 300, "area_Å²": {"r²SCAN": 1.29, "LDA": 1.27, "PBE0": 1.29, "ωB97M-V": 1.29, "Hartree–Fock": 1.3, "MP2": 1.29, "CCSD(T)": 1.29, "ZBL": 1.54, "Kr–C": 1.66, "Molière": 1.96}, "formulas'_errors_in_%_of_r²SCAN's_area": {"ZBL": 19.9, "Kr–C": 28.9, "Molière": 52.2}, "nuclear_stopping": {"F on Ni": {"energy_in_the_laboratory_eV": 397, "eV_Å²": {"r²SCAN": 189.0, "ZBL": 226.0}}, "Ni on F": {"energy_in_the_laboratory_eV": 1227, "eV_Å²": {"r²SCAN": 583.0, "ZBL": 699.0}}}}, {"energy_eV": 1000, "area_Å²": {"r²SCAN": 0.632, "LDA": 0.63, "PBE0": 0.632, "ωB97M-V": 0.633, "Hartree–Fock": 0.632, "MP2": 0.632, "CCSD(T)": 0.632, "ZBL": 0.695, "Kr–C": 0.745, "Molière": 0.828}, "formulas'_errors_in_%_of_r²SCAN's_area": {"ZBL": 9.8, "Kr–C": 17.8, "Molière": 31.0}, "nuclear_stopping": {"F on Ni": {"energy_in_the_laboratory_eV": 1324, "eV_Å²": {"r²SCAN": 309.0, "ZBL": 340.0}}, "Ni on F": {"energy_in_the_laboratory_eV": 4089, "eV_Å²": {"r²SCAN": 955.0, "ZBL": 1050.0}}}}, {"energy_eV": 3000, "area_Å²": {"r²SCAN": 0.29, "LDA": 0.289, "PBE0": 0.29, "ωB97M-V": 0.29, "Hartree–Fock": 0.29, "MP2": 0.29, "CCSD(T)": 0.29, "ZBL": 0.297, "Kr–C": 0.314, "Molière": 0.321}, "formulas'_errors_in_%_of_r²SCAN's_area": {"ZBL": 2.5, "Kr–C": 8.3, "Molière": 10.7}, "nuclear_stopping": {"F on Ni": {"energy_in_the_laboratory_eV": 3971, "eV_Å²": {"r²SCAN": 426.0, "ZBL": 436.0}}, "Ni on F": {"energy_in_the_laboratory_eV": 12268, "eV_Å²": {"r²SCAN": 1320.0, "ZBL": 1350.0}}}}]}, "electronic_states": {"about": "In r²SCAN. The screening is the energy as a share of the bare nuclei's repulsion. The spin is the excess of electrons with one spin over those with the other, or 2S. Where S² is well over S(S + 1), the determinant mixes several spin states, and its spin needn't be the true ground state's. Other methods' spins are given where their lowest configuration's differs. A dipole is positive if the second atom's end is. The next configuration's energy is over the lowest's, and is given only where one that was run lies within 1 eV. It has to differ in its numbers of σ, π, δ or φ electrons, or of doubly filled orbitals.", "values": [{"distance_Å": 0.125, "screening": 0.414, "electrons": "17 σ, 16 π, 4 δ", "spin": 1, "S²": 0.75, "highest_filled_level_eV": -7.64, "dipole_D": -0.51, "starts_tried": 4}, {"distance_Å": 0.15, "screening": 0.358, "electrons": "17 σ, 16 π, 4 δ", "spin": 1, "S²": 0.75, "highest_filled_level_eV": -7.82, "dipole_D": 0.19, "starts_tried": 6}, {"distance_Å": 0.2, "screening": 0.27, "electrons": "17 σ, 16 π, 4 δ", "spin": 1, "S²": 0.75, "highest_filled_level_eV": -7.2, "dipole_D": 0.61, "starts_tried": 5}, {"distance_Å": 0.25, "screening": 0.211, "electrons": "17 σ, 16 π, 4 δ", "spin": 1, "S²": 0.75, "highest_filled_level_eV": -6.01, "dipole_D": 0.71, "starts_tried": 6}, {"distance_Å": 0.3, "screening": 0.17, "electrons": "17 σ, 16 π, 4 δ", "spin": 1, "S²": 0.76, "highest_filled_level_eV": -5.22, "dipole_D": 0.81, "starts_tried": 6}, {"distance_Å": 0.35, "screening": 0.137, "electrons": "18 σ, 15 π, 4 δ", "spin": 1, "S²": 0.78, "highest_filled_level_eV": -6.26, "dipole_D": 0.82, "starts_tried": 6}, {"distance_Å": 0.4, "screening": 0.107, "electrons": "18 σ, 15 π, 4 δ", "spin": 1, "S²": 0.77, "highest_filled_level_eV": -6.15, "dipole_D": -0.27, "starts_tried": 6}, {"distance_Å": 0.45, "screening": 0.0832, "electrons": "18 σ, 15 π, 4 δ", "spin": 1, "S²": 0.77, "highest_filled_level_eV": -6.3, "dipole_D": -0.87, "starts_tried": 6}, {"distance_Å": 0.5, "screening": 0.0654, "electrons": "18 σ, 15 π, 4 δ", "spin": 1, "S²": 0.77, "highest_filled_level_eV": -6.43, "dipole_D": -1.4, "next_configuration_eV": 0.69, "starts_tried": 6}, {"distance_Å": 0.6, "screening": 0.0419, "electrons": "17 σ, 16 π, 4 δ", "spin": 1, "S²": 0.76, "highest_filled_level_eV": -5.8, "dipole_D": -0.58, "next_configuration_eV": 0.07, "starts_tried": 6}, {"distance_Å": 0.7, "screening": 0.0279, "electrons": "17 σ, 16 π, 4 δ", "spin": 1, "S²": 0.77, "highest_filled_level_eV": -5.46, "dipole_D": -1.15, "next_configuration_eV": 0.42, "starts_tried": 6}, {"distance_Å": 0.8, "screening": 0.0189, "electrons": "17 σ, 16 π, 4 δ", "spin": 1, "S²": 0.78, "highest_filled_level_eV": -5.03, "dipole_D": -1.38, "next_configuration_eV": 0.24, "starts_tried": 6}, {"distance_Å": 0.9, "screening": 0.0125, "electrons": "18 σ, 15 π, 4 δ", "spin": 1, "S²": 0.75, "highest_filled_level_eV": -5.28, "dipole_D": -2.07, "next_configuration_eV": 0.14, "starts_tried": 6}, {"distance_Å": 1.0, "screening": 0.00767, "electrons": "18 σ, 15 π, 4 δ", "spin": 1, "S²": 0.76, "highest_filled_level_eV": -5.24, "dipole_D": -1.1, "next_configuration_eV": 0.4, "starts_tried": 9}, {"distance_Å": 1.1, "screening": 0.0042, "electrons": "18 σ, 15 π, 4 δ", "spin": 1, "S²": 0.76, "highest_filled_level_eV": -5.19, "dipole_D": -0.1, "next_configuration_eV": 0.48, "starts_tried": 11}, {"distance_Å": 1.2, "screening": 0.0018, "electrons": "18 σ, 15 π, 4 δ", "spin": 1, "S²": 0.76, "highest_filled_level_eV": -5.19, "dipole_D": 0.83, "next_configuration_eV": 0.47, "starts_tried": 13}, {"distance_Å": 1.3, "screening": 0.0002, "electrons": "18 σ, 15 π, 4 δ", "spin": 1, "S²": 0.79, "highest_filled_level_eV": -5.22, "dipole_D": 1.63, "next_configuration_eV": 0.42, "starts_tried": 14}, {"distance_Å": 1.4, "screening": -0.000841, "electrons": "18 σ, 15 π, 4 δ", "spin": 1, "S²": 0.84, "highest_filled_level_eV": -5.2, "dipole_D": 2.29, "spin_in_other_methods": {"Hartree–Fock": 3}, "next_configuration_eV": 0.36, "starts_tried": 20}, {"distance_Å": 1.5, "screening": -0.00149, "electrons": "18 σ, 15 π, 4 δ", "spin": 1, "S²": 0.92, "highest_filled_level_eV": -5.17, "dipole_D": 2.83, "spin_in_other_methods": {"Hartree–Fock": 3}, "next_configuration_eV": 0.2, "starts_tried": 23}]}, "convergence_with_the_basis": [{"distance_Å": 0.25, "r²SCAN_eV": {"double_zeta": 3092.3, "triple_zeta": 3055.5, "quadruple_zeta": 3054.0}, "triple_over_quadruple_in_%": 0.0}, {"distance_Å": 0.6, "r²SCAN_eV": {"double_zeta": 259.1, "triple_zeta": 253.6, "quadruple_zeta": 253.1}, "triple_over_quadruple_in_%": 0.2}, {"distance_Å": 1.0, "r²SCAN_eV": {"double_zeta": 28.3, "triple_zeta": 27.82, "quadruple_zeta": 27.8}, "triple_over_quadruple_in_%": 0.1}, {"distance_Å": 1.2, "r²SCAN_eV": {"double_zeta": 5.599, "triple_zeta": 5.455, "quadruple_zeta": 5.456}, "triple_over_quadruple_in_%": 0.0}], "against_VASP": {"about": "How close VASP's PAW files can come. These are other runs than those above: r²SCAN without spin and with Fermi smearing of 0.3 eV, for the pair and its atoms, so that both codes treat spin and occupations alike. The values are free energies. VASP had its PBE-made files, a cubic box of 11 Å and the stated cutoff. Its error is against PySCF with all electrons, and includes those of its frozen cores, its overlapping spheres, its cutoff and its box, and that of PySCF's basis. The box's reached 3.5% in tests with Cs, at 3 eV. VASP's error is given as a percentage only where the all-electron repulsion is over 3 eV. A null is a run that didn't converge or finish, as VASP's may not where its spheres overlap far.", "values": [{"distance_Å": 0.7, "all_electrons_eV": 143.7, "VASP_eV": {"F and Ni at 400 eV": 151.3, "F and Ni_pv at 400 eV": 197.3, "F_h_GW and Ni_sv_GW at 900 eV": 180.2}, "error_in_%": {"F and Ni at 400 eV": 5.3, "F and Ni_pv at 400 eV": 37.3, "F_h_GW and Ni_sv_GW at 900 eV": 25.4}}, {"distance_Å": 0.8, "all_electrons_eV": 84.62, "VASP_eV": {"F and Ni at 400 eV": 91.56, "F and Ni_pv at 400 eV": 109.7, "F_h_GW and Ni_sv_GW at 900 eV": 96.99}, "error_in_%": {"F and Ni at 400 eV": 8.2, "F and Ni_pv at 400 eV": 29.6, "F_h_GW and Ni_sv_GW at 900 eV": 14.6}}, {"distance_Å": 0.9, "all_electrons_eV": 49.11, "VASP_eV": {"F and Ni at 400 eV": 52.74, "F and Ni_pv at 400 eV": 59.36, "F_h_GW and Ni_sv_GW at 900 eV": 53.17}, "error_in_%": {"F and Ni at 400 eV": 7.4, "F and Ni_pv at 400 eV": 20.9, "F_h_GW and Ni_sv_GW at 900 eV": 8.3}}, {"distance_Å": 1.0, "all_electrons_eV": 26.77, "VASP_eV": {"F and Ni at 400 eV": 28.16, "F and Ni_pv at 400 eV": 30.87, "F_h_GW and Ni_sv_GW at 900 eV": 28.18}, "error_in_%": {"F and Ni at 400 eV": 5.2, "F and Ni_pv at 400 eV": 15.3, "F_h_GW and Ni_sv_GW at 900 eV": 5.2}}, {"distance_Å": 1.1, "all_electrons_eV": 12.89, "VASP_eV": {"F and Ni at 400 eV": 13.41, "F and Ni_pv at 400 eV": 14.71, "F_h_GW and Ni_sv_GW at 900 eV": 13.29}, "error_in_%": {"F and Ni at 400 eV": 4.1, "F and Ni_pv at 400 eV": 14.1, "F_h_GW and Ni_sv_GW at 900 eV": 3.1}}, {"distance_Å": 1.2, "all_electrons_eV": 4.524, "VASP_eV": {"F and Ni at 400 eV": 4.806, "F and Ni_pv at 400 eV": 5.421, "F_h_GW and Ni_sv_GW at 900 eV": 4.659}, "error_in_%": {"F and Ni at 400 eV": 6.2, "F and Ni_pv at 400 eV": 19.8, "F_h_GW and Ni_sv_GW at 900 eV": 3.0}}, {"distance_Å": 1.3, "all_electrons_eV": -0.349, "VASP_eV": {"F and Ni at 400 eV": -0.134, "F and Ni_pv at 400 eV": 0.095, "F_h_GW and Ni_sv_GW at 900 eV": -0.261}}, {"distance_Å": 1.4, "all_electrons_eV": -3.07, "VASP_eV": {"F and Ni at 400 eV": -2.901, "F and Ni_pv at 400 eV": -2.859, "F_h_GW and Ni_sv_GW at 900 eV": -3.004}}, {"distance_Å": 1.5, "all_electrons_eV": -4.487, "VASP_eV": {"F and Ni at 400 eV": -4.363, "F and Ni_pv at 400 eV": -4.379, "F_h_GW and Ni_sv_GW at 900 eV": -4.437}}, {"distance_Å": 1.6, "all_electrons_eV": -5.125, "VASP_eV": {"F and Ni at 400 eV": -5.032, "F and Ni_pv at 400 eV": -5.059, "F_h_GW and Ni_sv_GW at 900 eV": -5.088}}, {"distance_Å": 1.8, "all_electrons_eV": -5.23, "VASP_eV": {"F and Ni at 400 eV": -5.168, "F and Ni_pv at 400 eV": -5.195, "F_h_GW and Ni_sv_GW at 900 eV": -5.202}}, {"distance_Å": 2.0, "all_electrons_eV": -4.719, "VASP_eV": {"F and Ni at 400 eV": -4.671, "F and Ni_pv at 400 eV": -4.689, "F_h_GW and Ni_sv_GW at 900 eV": -4.692}}]}, "notes_on_the_results": {"doubts": ["The free Ni atom was run several times, for different pairs, and ended in determinants within 0.001 eV of each other, which differ in how its open shell is filled. Their highest filled levels run from -5.02 to -4.99 eV, so that level is unsure by 0.6%.", "At 1.5 Å a coupled-cluster amplitude is over 0.25, so one determinant describes the pair poorly, and MP2 and CCSD(T) are less sure there."]}, "run_times": ["a free atom's levels in PySCF, in r²SCAN and then Hartree–Fock, to choose its frozen core, 2 runs (1 atoms): 3 to 14 s each on 16 vCPUs (AMD EPYC).", "all-electron runs of a free atom in PySCF: a search of its configurations in r²SCAN, and then LDA, PBE0, ωB97M-V, Hartree–Fock, MP2 and CCSD(T), 2 runs (1 atoms): 5 to 130 s each on 16 vCPUs (AMD EPYC).", "all-electron runs of the pair at each distance in PySCF: a search of its configurations in r²SCAN, and then LDA, PBE0, ωB97M-V, Hartree–Fock, MP2 and CCSD(T) (2 atoms): 4,152 s on 16 vCPUs (AMD EPYC).", "a search of the pair's configurations, in all-electron Hartree–Fock in PySCF (2 atoms): 366 s on 16 vCPUs (Intel Xeon).", "all-electron runs of a free atom in PySCF, from each high-spin filling of its s and d orbitals: r²SCAN, LDA, PBE0, ωB97M-V, Hartree–Fock, MP2 and CCSD(T) (1 atoms): 251 s on 16 vCPUs (AMD EPYC).", "all-electron r²SCAN single points without spin in PySCF, of the pair and its atoms (2 atoms): 73 s on 16 vCPUs (AMD EPYC)."]}